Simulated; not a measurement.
{"formula": "Cu3InTe4", "space_group": "P-4m2", "property": "electric field gradients and quadrupole couplings", "method": {"name": "r²SCAN+rVV10", "program": "dft", "known_error": "In our tests on 74 crystals, 83 quadrupole couplings of various elements lay typically 10% from the measured ones, and within 25% four times in five, though small ones can be far off."}, "notes": ["The gradients are for atoms at rest. Vzz is the tensor's principal value of largest size. A coupling is the size of eQVzz/h, for the isotope's tabulated quadrupole moment Q (Stone, IAEA, INDC(NDS)-0833, 2021). A site's number counts its element's sites in the structure's order.", "Spin–orbit coupling is left out, which can move the gradients at and beside In and Te. In our tests it moved some heavy elements' by next to nothing, and Bi's in Bi₂Se₃ by over half."], "caution": "Some of these results are doubtful; see the notes after them.", "values": {"sites": {"Cu1": {"Vzz_1e21_V_per_m2": -0.18, "asymmetry": 0.0, "Vzz_axis": "along c", "isotope": "63Cu", "quadrupole_coupling_size_MHz": 0.964, "highest_NQR_line_MHz": 0.482}, "Cu2": {"Vzz_1e21_V_per_m2": 0.87, "asymmetry": 0.27, "Vzz_axis": "at right angles to c", "isotope": "63Cu", "quadrupole_coupling_size_MHz": 4.64, "highest_NQR_line_MHz": 2.35}, "In": {"Vzz_1e21_V_per_m2": -2.97, "asymmetry": 0.0, "isotope": "115In", "quadrupole_coupling_size_MHz": 55.5, "highest_NQR_line_MHz": 9.24}, "Te1": {"Vzz_1e21_V_per_m2": 1.63, "asymmetry": 0.83}, "Te2": {"Vzz_1e21_V_per_m2": -23.9, "asymmetry": 0.19}}}, "structure": {"cell": {"a": 4.262, "c": 11.912}, "sites": [["Cu", "1a", 0, 0, 0], ["Cu", "2f", 0.5, 0.5, 0.2309], ["In", "1d", 0, 0, 0.5], ["Te", "2g", 0, 0.5, 0.114], ["Te", "2g", 0, 0.5, 0.6521]], "relaxed_in": "r²SCAN+rVV10", "starting_structure": "a calculated one from the Alexandria database"}, "ground_state": {"method": "r²SCAN+rVV10", "program": "dft", "energy_above_hull_meV_per_atom": 36, "magnetic_order": "none"}, "notes_on_the_results": {"notes": ["At Cu1, a coarser mesh of k-points changes the gradient by 9%.", "By Löwdin's projections, Cu1's d orbitals hold 9.70 electrons, and dxy + dx²−y² − (dxz + dyz)/2 − dz² is −0.04, with z along the axis of Vzz; Cu2's d orbitals hold 9.76 electrons, and dxy + dx²−y² − (dxz + dyz)/2 − dz² is +0.04, with z along the axis of Vzz. These counts move charge from anions to cations, so they compare only between sites with like neighbours, and to about 0.03 electron. A positive imbalance makes Vzz more positive, but uneven p orbitals, which aren't counted, often outweigh it.", "At In, Te1 and Te2, a coarser mesh of k-points may change the gradient by up to a quarter, or by 0.04 × 10²¹ V/m² where it is small.", "Where the asymmetry is near 1, Vzz's sign and axis say little."]}, "run_times": {"this_property": ["r²SCAN+rVV10 single point with electric field gradients, 2 runs (8 atoms): 18 s (864 k-points) and 31 s (1,960 k-points) on 16 vCPUs (AMD EPYC).", "r²SCAN+rVV10 single point (8 atoms, 384 k-points): 43 s on 4 vCPUs (AMD EPYC).", "Together these used 16 vCPU-minutes."]}}